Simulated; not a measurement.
{"formula": "NaPbAlF6", "space_group": "P-31c", "property": "electric field gradients and quadrupole couplings", "method": {"name": "r²SCAN", "program": "dft", "known_error": "In our tests on 74 crystals, 83 quadrupole couplings of various elements lay typically 10% from the measured ones, and within 25% four times in five, though small ones can be far off."}, "notes": ["The gradients are for atoms at rest. Vzz is the tensor's principal value of largest size. A coupling is the size of eQVzz/h, for the isotope's tabulated quadrupole moment Q (Stone, IAEA, INDC(NDS)-0833, 2021).", "Spin–orbit coupling is left out, which can move the gradients at and beside Pb. In our tests it moved some heavy elements' by next to nothing, and Bi's in Bi₂Se₃ by over half.", "We haven't compared a gradient at Pb with measurement, so the known error doesn't cover it.", "The remaining notes are on the crystal's structure and ground state.", "Without spin–orbit coupling, the gap in r²SCAN of a halide of Tl or Pb is typically about 10% too narrow.", "With spin–orbit coupling a gap in r²SCAN is usually too narrow, so it needn't be nearer the real one than the gap without."], "structure": {"cell": {"a": 5.466, "c": 9.888}, "sites": [["Na", "2c", "1/3", "2/3", 0.25], ["Pb", "2b", 0, 0, 0], ["Al", "2d", "2/3", "1/3", 0.25], ["F", "12i", 0.0585, 0.3959, 0.6453]], "relaxed_in": "r²SCAN", "starting_structure": "a calculated one from the Alexandria database"}, "values": {"sites": {"Na": {"Vzz_1e21_V_per_m2": 0.88, "asymmetry": 0.0, "isotope": "23Na", "quadrupole_coupling_size_MHz": 2.22, "highest_NQR_line_MHz": 1.11}, "Pb": {"Vzz_1e21_V_per_m2": -1.52, "asymmetry": 0.0}, "Al": {"Vzz_1e21_V_per_m2": 0.091, "asymmetry": 0.0, "Vzz_axis": "along c", "isotope": "27Al", "quadrupole_coupling_size_MHz": 0.323, "highest_NQR_line_MHz": 0.097}, "F": {"Vzz_1e21_V_per_m2": 6.99, "asymmetry": 0.36}}}, "ground_state": {"method": "r²SCAN", "program": "dft", "energy_above_hull_meV_per_atom": 20, "magnetic_order": "none"}, "notes_on_the_results": {"notes": ["By Löwdin's projections, Al's p orbital along the axis of Vzz holds 0.37 electrons, and the two across it 0.38 each on average. These counts move charge from anions to cations, so they compare only between sites with like neighbours, and to about 0.03 electron. In our tests an imbalance of under 0.2 electron followed the gradient poorly."]}, "run_times": {"this_property": ["r²SCAN single point with electric field gradients (18 atoms, 196 k-points): 21 s on 4 vCPUs (Intel Xeon).", "r²SCAN single point (18 atoms, 196 k-points): 28 s on 4 vCPUs (Intel Xeon).", "Together these used 3.3 vCPU-minutes."]}}